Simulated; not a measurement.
{"formula": "C19H15ClN2O", "space_group": "P-1", "property": "relaxed structure and formation energy", "method": {"name": "r²SCAN+rVV10", "program": "dft", "known_error": "On molecular and organic crystals with hydrogen in our tests, none with a Hubbard U, it put 14 formation energies 0.1 eV per atom below their measured enthalpies, and made volumes 5% too small, on average. Its competing phases and elements may have used any of our builds. Put on one zero, their energies agreed within 0.13 meV per atom in nine of ten, but about one magnetic run in fifty ended in another state."}, "notes": ["The hull is built from a list of measured and predicted phases of these elements, in the same method. Most of those were relaxed by a learned potential and then loosely by DFT, which in a few left the potential's cell as it was.", "The formation energy leaves out zero-point energy, which matters with so much hydrogen, and in our tests those of compounds rich in N–H bonds lay 0.06 to 0.19 eV per atom below their measured enthalpies.", "The cohesive energy is relative to free atoms, and not to free molecules.", "An organic compound can lie far above the hull and still keep, since its bonds change only over high barriers.", "The groups are judged by their atoms' distances, and leave out bonds to metals.", "A label such as C1 counts that element's sites, in the structure's order.", "The formation energy is relative to graphite, H₂ molecules, O₂ molecules, N₂ molecules and Cl₂ molecules.", "Our list of phases has no other structure of this formula, so none was compared."], "caution": "Some of these results are doubtful; see the notes after them.", "structure": {"cell": {"a": 8.57, "b": 8.794, "c": 10.791, "alpha": 69.18, "beta": 85.23, "gamma": 79.19}, "sites": [["C", "2i", 0.0049, 0.1832, 0.4026], ["C", "2i", 0.0083, 0.221, 0.1318], ["C", "2i", 0.0117, 0.2437, 0.9904], ["C", "2i", 0.1382, 0.7053, 0.084], ["C", "2i", 0.1353, 0.7742, 0.7956], ["C", "2i", 0.1358, 0.7932, 0.6631], ["C", "2i", 0.1266, 0.3902, 0.7031], ["C", "2i", 0.1479, 0.1736, 0.3339], ["C", "2i", 0.1682, 0.7947, 0.1613], ["C", "2i", 0.1524, 0.1891, 0.2005], ["C", "2i", 0.1863, 0.4265, 0.5745], ["C", "2i", 0.1888, 0.2442, 0.8035], ["C", "2i", 0.2504, 0.57, 0.079], ["C", "2i", 0.3088, 0.7514, 0.23], ["C", "2i", 0.307, 0.3139, 0.5444], ["C", "2i", 0.3116, 0.1299, 0.7732], ["C", "2i", 0.3668, 0.1664, 0.6416], ["C", "2i", 0.39, 0.5249, 0.1501], ["C", "2i", 0.4203, 0.616, 0.2249], ["H", "2i", -0.0029, 0.8286, 0.4939], ["H", "2i", 0.0347, 0.4778, 0.7283], ["H", "2i", 0.0807, 0.8987, 0.1669], ["H", "2i", 0.141, 0.542, 0.4982], ["H", "2i", 0.2459, 0.7605, 0.8429], ["H", "2i", 0.2279, 0.4984, 0.0208], ["H", "2i", 0.259, 0.1518, 0.3833], ["H", "2i", 0.2639, 0.1823, 0.0443], ["H", "2i", 0.3314, 0.8223, 0.2887], ["H", "2i", 0.3547, 0.3432, 0.444], ["H", "2i", 0.3416, 0.9696, 0.9646], ["H", "2i", 0.4593, 0.0776, 0.6182], ["H", "2i", 0.483, 0.9289, 0.8533], ["H", "2i", 0.4742, 0.4175, 0.1472], ["H", "2i", 0.5292, 0.5812, 0.2803], ["O", "2i", 0.2934, 0.1734, 0.1392], ["N", "2i", 0.1509, 0.2118, 0.9377], ["N", "2i", 0.3728, -0.0151, 0.8693], ["Cl", "2i", 0.3163, 0.7848, 0.5775]], "relaxed_in": "r²SCAN+rVV10", "before_relaxation": {"source": "a measured one from the Crystallography Open Database", "space_group": "P-1", "cell": {"a": 8.563, "b": 9.494, "c": 11.069, "alpha": 68.96, "beta": 84.84, "gamma": 77.75}, "sites": [["C", "2i", 0.0024, 0.1794, 0.3983], ["C", "2i", 0.0173, 0.2214, 0.1333], ["C", "2i", 0.0251, 0.2467, 0.9931], ["C", "2i", 0.125, 0.7104, 0.0815], ["C", "2i", 0.129, 0.7793, 0.7983], ["C", "2i", 0.1353, 0.7994, 0.6683], ["C", "2i", 0.1405, 0.4014, 0.7137], ["C", "2i", 0.1472, 0.1754, 0.3342], ["C", "2i", 0.1511, 0.8008, 0.1515], ["C", "2i", 0.158, 0.1945, 0.2032], ["C", "2i", 0.1902, 0.4337, 0.5862], ["C", "2i", 0.1986, 0.259, 0.8068], ["C", "2i", 0.2395, 0.5795, 0.0856], ["C", "2i", 0.2888, 0.7603, 0.2229], ["C", "2i", 0.2975, 0.3222, 0.5508], ["C", "2i", 0.3083, 0.1457, 0.772], ["C", "2i", 0.3544, 0.18, 0.6421], ["C", "2i", 0.3753, 0.5389, 0.1589], ["C", "2i", 0.4003, 0.6293, 0.2266], ["H", "2i", 0.0034, 0.832, 0.5144], ["H", "2i", 0.0679, 0.4751, 0.7377], ["H", "2i", 0.0758, 0.8879, 0.1499], ["H", "2i", 0.1523, 0.5291, 0.5244], ["H", "2i", 0.2226, 0.766, 0.841], ["H", "2i", 0.2242, 0.5195, 0.0388], ["H", "2i", 0.2397, 0.1597, 0.3791], ["H", "2i", 0.285, 0.2, 0.06], ["H", "2i", 0.3065, 0.8209, 0.2683], ["H", "2i", 0.3313, 0.3437, 0.4649], ["H", "2i", 0.3364, 0.9842, 0.9438], ["H", "2i", 0.4243, 0.1061, 0.6165], ["H", "2i", 0.4313, 0.9347, 0.8414], ["H", "2i", 0.4499, 0.4506, 0.1626], ["H", "2i", 0.4924, 0.6022, 0.2749], ["O", "2i", 0.3039, 0.1877, 0.146], ["N", "2i", 0.1665, 0.2269, 0.9414], ["N", "2i", 0.366, 0.0035, 0.864], ["Cl", "2i", 0.3194, 0.7959, 0.5871]]}}, "values": {"formation_energy_eV_per_atom": -0.06, "energy_above_hull_meV_per_atom": 226, "cohesive_energy_eV_per_atom": 5.2, "band_gap_eV": 1.78, "gap_is_direct": false, "least_direct_gap_eV": 1.86, "density_g_per_cm3": 1.44, "volume_Å3_per_atom": 9.82, "magnetic_order": "none", "covalent_groups_of_non_metals_per_formula_unit": {"C19H15ClN2O": 1}, "dimensions_of_bonding": 0, "is_polar": false, "nearest_neighbours_Å": {"H–N": 1.01, "H–O": 1.05, "C–H": 1.08, "C–N": 1.3, "C–O": 1.34, "C–C": 1.38, "C–Cl": 1.74}, "neighbours": {"C1, C5, C7, C8, C9, C11, C13, C14, C15, C17, C18 and C19": "1 H at 1.08 to 1.09 Å and 2 C at 1.38 to 1.40 Å (C–C–C 119 to 121°)", "C2 and C4": "3 C at 1.40 to 1.48 Å", "C3, C12 and C16": "1 N at 1.30 to 1.40 Å and 2 C at 1.40 to 1.48 Å", "C6": "2 C at 1.38 and 1.39 Å (121° apart) and 1 Cl at 1.74 Å", "C10": "1 O at 1.34 Å and 2 C at 1.39 and 1.42 Å", "H1, H2, H3, H4, H5, H6, H7, H9, H10, H12, H14 and H15": "1 C at 1.08 to 1.09 Å", "H8": "1 O at 1.05 Å, facing 1 N at 1.49 Å (O–H···N 154°)", "H11": "1 N at 1.01 Å, facing 1 O at 2.99 Å (N–H···O 137°, beyond van der Waals contact), with 1 N to the side at 2.37 Å (N–H···N 101°)", "H13": "1 N at 1.01 Å, facing 1 O at 1.95 Å (N–H···O 167°)", "O": "1 H at 1.05 Å and 1 C at 1.34 Å", "N1": "2 C at 1.30 and 1.40 Å (127° apart)", "N2": "2 H at 1.01 Å (116° apart) and 1 C at 1.37 Å", "Cl": "1 C at 1.74 Å"}, "lowest_mixture_of_other_formulas": [{"formula": "C", "share_of_atoms": 0.461}, {"formula": "CH4", "space_group": "I-43m", "share_of_atoms": 0.197, "formation_energy_eV_per_atom": -0.258, "structure_is_from": "the Materials Project"}, {"formula": "NH3·H2O", "space_group": "Pbca", "share_of_atoms": 0.184, "formation_energy_eV_per_atom": -0.675}, {"formula": "NH4Cl", "space_group": "P-43m", "share_of_atoms": 0.158, "formation_energy_eV_per_atom": -0.706, "structure_is_from": "the Materials Project"}], "energy_above_that_mixture_meV_per_atom": 226}, "measured": ["Measured at an unlisted temperature: a = 8.563 Å, b = 9.494 Å, c = 11.069 Å, α = 68.96°, β = 84.84° and γ = 77.75° (Acta Crystallographica E, 2006; COD 2209919). The relaxed volume is 9.0% smaller. In the measured cell, the relaxed fractional coordinates put every atom but H within 0.24 Å of its measured place, and every H within 0.46 Å. A measured place of H is often rough, above all where it was found with X-rays, which hardly see H and put it too near the atom that it is bonded to."], "notes_on_the_results": {"notes": ["DFT reaches this structure both by itself and after a learned potential has taken the relaxation's first steps. No distortion of lower symmetry was looked for, except any that an order of spins or orbitals brings, so the crystal may be unstable against one.", "Its volume ends 9% smaller and its cell's b ends 7% shorter than in the measured structure from which it began. The calculation leaves out thermal and zero-point expansion.", "The strongest bonds, judged by their lengths, form separate C₁₉H₁₅ON₂Cl groups, and the shortest contact between those is H–O at 1.95 Å. Between atoms other than H it is O–N at 2.95 Å.", "No moments survive from a start with parallel spins.", "The band gap is indirect, from the zone-boundary point k = (0.5, 0.5, 0) to the zone-boundary point k = (0.5, 0.5, 0.5). The least direct gap lies at a point near k = (0.43, 0.52, 0.38). Here k is in the reciprocal axes of the conventional cell.", "In our tests on crystals of molecules, so narrow a gap in r²SCAN+rVV10 was typically 25 to 40% narrower than HSE06's, which may itself be too narrow."]}, "run_times": {"relaxation_and_ground_state": ["The learned potential PET-MAD, first guess at the structure, which DFT may not use (76 atoms): 44 s on 4 vCPUs (AMD EPYC).", "r²SCAN+rVV10 single point, 2 runs (76 atoms, 12 k-points, spin-polarised): 21 to 34 s each on 16 vCPUs (Intel Xeon).", "r²SCAN+rVV10 relaxation, 5 runs (76 atoms): from 27 s (18 k-points, 2 steps) to 66 s (12 k-points, 15 steps) on 16 vCPUs (Intel Xeon), summing to 3.9 min.", "r²SCAN+rVV10 single point with band energies, 3 runs (76 atoms, 18 k-points): from 25 s (bands at 15 k-points) to 84 s (bands at 96 k-points) on 16 vCPUs (Intel Xeon), summing to 3.0 min.", "Together these used 2.1 vCPU-hours."]}}